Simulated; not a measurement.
{"formula": "Gd5Sn3O", "space_group": "P6_3/mcm", "property": "Mössbauer parameters", "of": {"nucleus": "155Gd"}, "method": {"name": "r²SCAN", "program": "dft", "known_error": "In our tests its isomer shifts missed 17 measured ones by 0.02 mm/s on average, of a range of 0.7."}, "notes": ["The parameters are for atoms at rest. Velocities are for the γ ray of 86.5 keV. The coupling is eQVzz, for the ground level's tabulated quadrupole moment Q of +1270 mb (Stone, IAEA, INDC(NDS)-0833, 2021). A site's number counts its element's sites in the structure's order.", "The isomer shift is against a source in SmPd₃, from the density at the nucleus by a straight line that is fitted to the measured shifts of 17 sites. Thirteen of those sites are in closely related silicides, and none is in an oxide. In our tests on three metals, Vzz was 0.4 to 1.6 times the measured one.", "Spin–orbit coupling is left out, which can move the gradients at and beside Gd and Sn. In our tests it moved some heavy elements' by next to nothing, and Bi's in Bi₂Se₃ by over half.", "The gradients are those of the magnetic state, whose order, uneven filling of the orbitals or slight distortion can give a site a gradient or an asymmetry that the structure's symmetry forbids.", "A range runs over a site's atoms, which the magnetic state makes differ.", "The remaining notes are on the crystal's structure and ground state.", "r²SCAN can choose the wrong magnetic order in a metal."], "caution": "The crystal's structure or ground state is in some doubt; see the notes after the results.", "structure": {"cell": {"a": 9.02, "c": 6.412}, "sites": [["Gd", "4d", "1/3", "2/3", 0], ["Gd", "6g", 0.2238, 0, 0.25], ["Sn", "6g", 0.6018, 0, 0.25], ["O", "2b", 0, 0, 0]], "relaxed_in": "r²SCAN", "starting_structure": "a guess, made by putting other elements into a known structure and scaling its cell"}, "values": {"sites": {"Gd1": {"isomer_shift_mm_per_s": 0.38, "quadrupole_coupling_mm_per_s": {"from": 0.85, "to": 0.93}, "Vzz_1e21_V_per_m2": {"from": 1.94, "to": 2.11}, "asymmetry": 0.3}, "Gd2": {"isomer_shift_mm_per_s": 0.52, "quadrupole_coupling_mm_per_s": -3.2, "Vzz_1e21_V_per_m2": -7.28, "asymmetry": {"from": 0.06, "to": 0.18}, "Vzz_axis": "at right angles to c"}}, "mean_isomer_shift_mm_per_s": 0.47}, "ground_state": {"method": "r²SCAN", "program": "dft", "energy_above_hull_meV_per_atom": 47, "magnetic_order": "antiferromagnetic", "kind_of_order_is_decided_in_this_method": false}, "notes_on_the_results": {"notes": ["At Gd1, a coarser mesh of k-points changes the quadrupole coupling by 0.10 mm/s.", "No hyperfine field is given, since in our tests at Eu and Gd its contact part was 3 to 8 times the whole measured field.", "The remaining notes are on the crystal's structure and ground state.", "The crystal lies 47 meV per atom above another structure of this formula, one built by analogy with a form of Ce₅Pb₃O, in space group I4/mcm.", "The magnetic order is undecided, since the lowest states are too close to rank with confidence.", "In its magnetic order, a distortion strains the crystal by up to 0.3% and shifts atoms by up to 0.03 Å, which is averaged out in the structure that is given."]}, "run_times": {"this_property": ["r²SCAN single point with electric field gradients, 2 runs (36 atoms, spin-polarised): 4.0 min (60 k-points) and 7.9 min (120 k-points) on 16 vCPUs (AMD EPYC)."]}}